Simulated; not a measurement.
{"material": "amorphous Na₂Si₂O₅", "defect": "Ti in place of Si", "method": "These results are calculated by density functional theory, in the hybrid HSE06 unless a key names another functional. The film is modelled by 6 periodic cells, with no surface, which were chosen from 8 for a low energy, a wide gap and few dangling bonds. First the learned potential PET-MAD-S 1.6 quenched them from the melt at about 70 K/ps, with springs to keep hot anions from pairing. r²SCAN then aged each by keeping whichever of over 100 local disturbances lowered it, and r²SCAN+rVV10 relaxed it to zero stress. Plain r²SCAN then relaxed its atoms once more. Each site is a random Si atom of a cell. The film only relaxes about the defect, and isn't melted or annealed with it, so an impurity that was there during growth may be bonded otherwise. Our plane-wave PAW DFT code relaxed each charge at fixed volume and spin, first in r²SCAN (500 eV) from distorted starts and from the neighbouring charges' structures, and then in HSE06 (450 eV) from the best of those, at the k-point (¼, ¼, ¼), with Γ too for the band edges. Spin–orbit coupling and zero-point motion are left out. Charged cells have Kumagai and Oba's correction, and vertical levels that of Gake et al., both in our own code, with the film's dielectric constants from perturbation theory in r²SCAN, at Γ in one to three of its cells.", "known_error": "In our tests, mostly on vacancies, H and main-group guests in oxides and nitrides, a site's thermodynamic level in HSE06 moved by 0.05 eV in VASP at the same structures (root mean square), by 0.2 in a cell four times as large, and by 0.2 with 60% more starts, which moved a mean of six sites by 0.1. Most hardly moved, and a few by 1 eV or more. Those starts moved HSE06's vertical levels by 0.4 eV, and formation energies in both HSE06 and r²SCAN by 0.2, apart from two sites in Si₃N₄. Where we compared them, HSE06's gaps of such cells lay from about 1.5 eV under measured ones (SiO₂ and AlN) to about 1 over (Nb₂O₅), so whether a level near an edge is in a real film's gap isn't settled.", "check_against_measurements": "In HSE06, eleven vertical levels in amorphous oxides were 0.9 eV from measured absorption, photoemission and detrapping energies (root mean square), which misses our bar of 0.6, though an absorption also has the attraction that these leave out. The error in a change was 1.2 eV, against 2.1 for predicting none. HSE06's thermodynamic levels in two silicate glasses failed against redox potentials in melts: under 80% of pairs were in order, and changes were worse than predicting none. A melt compensates each charge and these cells don't, and the errors follow the defect's charge, by about 1 eV for each unit.", "warnings": ["Some of these results are doubtful; see the notes after them."], "definitions": "A level is the Fermi level at which two relaxed charges are equal in energy, whatever barrier lies between them. A vertical level keeps the atoms of its first charge, and has no attraction between electron and hole. Each method's edges are its own highest filled and lowest empty levels of the same cell with nothing added. They can be tail states, and they and the film's own traps can lie on the miscoordinated atoms that a fast quench leaves. U is the level at which a charge gains an electron less that at which it loses one. It is given only at sites where every carrier is on or beside the defect, and the spin on the Ti changes in both steps with no bond between anions made or broken, so its mean needn't be the difference of the mean levels. A carrier counts as spread if under about half of it lies in a sphere of 15 atoms' volume. So small a cell can't hold a shallow, hydrogen-like state. A state with no unpaired electron is spin-restricted. Each method has its own state of each charge, which is the lowest that it found, except that one with a spread carrier has to be 0.7 eV lower to count, and one with a carrier trapped elsewhere 0.5 eV. Charges that weren't tried can be lower, as the film itself can trap further carriers. A bond is any contact within 0.45 Å of the covalent radii's sum that no third atom bridges at over 80°. Formation energies have the Fermi level at the method's own valence edge, and exchange atoms with ω-Ti and Si. They leave out what the glass itself gained, where undoing the defect shows a gain. If the Ti held all the change, its formal valence would be the charge plus 4. An atom's spin or share is that in its Voronoi cell.", "charges_tried": ["+1", "0", "−1", "−2"], "site": "6 of 6", "place_angstrom": [10.49, 3.98, 5.67], "bonds_of_the_Si_that_was_there_in_r2scan": "O at 1.57, O at 1.62, O at 1.66, O at 1.68 Å", "the_host_cells_atoms_by_number_of_bonds_in_r2scan": {"Na": {"4": 10, "5": 6, "6": 4, "7": 4}, "O": {"2": 9, "3": 25, "4": 18, "5": 8}, "Si": {"4": 23, "5": 1}}, "structure_before_relaxing_made_from_the_r2scan_host": {"lattice_angstrom": [[11.348, -0.307, -0.09], [-0.308, 11.655, -0.095], [-0.088, -0.098, 11.255]], "positions_angstrom": {"Na1": [5.57, 4.68, 9.68], "Na2": [7.85, 5.43, 4.3], "Na3": [7.6, 8.24, 2.28], "Na4": [-0.09, 1.99, 10.95], "Na5": [3.48, 1.35, 10.83], "Na6": [1.69, 10.52, 0.19], "Na7": [9.1, 1.71, 1.56], "Na8": [0.36, 10.14, 3.08], "Na9": [8.2, 6.5, 7.77], "Na10": [4.79, 6.48, 3.32], "Na11": [-0.23, 7.94, 10.41], "Na12": [2.74, 9.79, 8.53], "Na13": [10.66, 10.27, 9.08], "Na14": [9.07, 8.66, 5.22], "Na15": [9.98, 12.11, 6.57], "Na16": [3.97, 4.33, 1.19], "Na17": [3.36, 10.29, 3.01], "Na18": [3.92, 7.99, 0.26], "Na19": [5.5, 8.18, 5.78], "Na20": [11.99, -1.95, 6.08], "Na21": [8.83, 0.75, 9.14], "Na22": [7.77, 3.34, 7.32], "Na23": [0.62, 4.83, 0.83], "Na24": [2.15, 3.84, 6.48], "O25": [8.87, 10.54, 7.83], "O26": [5.19, 2.5, 3.84], "O27": [5.95, 4.71, 2.57], "O28": [5.07, 2.95, 10.97], "O29": [2.12, 0.04, 9.56], "O30": [11.23, 0.98, 8.73], "O31": [10.23, 2.76, 4.63], "O32": [2.82, 6.3, 1.59], "O33": [7.68, 3.18, 4.01], "O34": [9.6, 0.21, 11.15], "O35": [10.77, 9.63, 11.27], "O36": [0.53, 5.03, 5.19], "O37": [0.47, 8.76, 8.09], "O38": [9.96, 8.35, 2.97], "O39": [7.67, 4.93, 10.85], "O40": [6.2, 0.59, -0.07], "O41": [6.86, 2.37, 1.69], "O42": [3.74, 11.27, 6.67], "O43": [10.34, 5.89, 3.47], "O44": [4.27, 6.35, 7.23], "O45": [-0.06, 7.53, 5.83], "O46": [9.95, 3.51, 0.37], "O47": [5.67, 1.58, 6.33], "O48": [8.45, 1.64, 6.2], "O49": [7.66, 2.42, 10.42], "O50": [8.89, 6.55, 1.36], "O51": [5.57, 10.99, 4.85], "O52": [0.22, 7.05, 1.43], "O53": [3.15, 4.97, 9.19], "O54": [7.44, 8.53, 6.75], "O55": [10.67, 5.98, 8.05], "O56": [9.81, 10.95, 2.12], "O57": [1.48, 7.12, 3.74], "O58": [6.41, 4.94, 7.68], "O59": [5.51, 8.77, 3.42], "O60": [9.22, 4.86, 5.97], "O61": [10.12, 10.7, 4.75], "O62": [2.1, 8.89, 1.81], "O63": [3.61, 11.34, 0.9], "O64": [5.55, 9.67, 0.11], "O65": [6.26, 10.9, 7.41], "O66": [7.79, 10.04, 3.69], "O67": [1.98, 10.92, 4.68], "O68": [3.23, 7.68, 9.36], "O69": [6.99, 9.26, 9.25], "O70": [2.22, 2.58, 8.58], "O71": [5.92, 6.07, 5.24], "O72": [9.33, 3.9, 9.05], "O73": [8.18, 9.67, 0.47], "O74": [0.59, 4.52, 9.58], "O75": [4.49, 3.96, 6.04], "O76": [8.77, 0.87, 3.65], "O77": [5.86, 11.16, 2.28], "O78": [6.86, 7.49, -0.03], "O79": [1.77, 6.45, 7.46], "O80": [9.07, 7.01, 9.96], "O81": [11.11, 3.47, 7.12], "O82": [2.13, 3.28, 11.17], "O83": [3.22, 1.78, 5.42], "O84": [1.57, 0.5, 6.99], "Si85": [7.49, 9.78, 7.74], "Si86": [8.24, 6.57, -0.16], "Si87": [4.7, 2.49, 5.38], "Si88": [1.43, 1.08, 8.56], "Si89": [2.77, 0.26, 5.9], "Si90": [8.71, 2.09, 4.72], "Si91": [6.16, 10.21, 3.56], "Si92": [9.11, 11.03, 3.58], "Si93": [5.32, 11.6, 6.33], "Si94": [6.89, 9.0, 10.8], "Si95": [6.39, 3.26, 2.99], "Si96": [10.19, 6.98, 2.23], "Si97": [0.39, 7.32, 7.44], "Si98": [0.25, 6.5, 4.58], "Si99": [9.6, 10.57, 0.52], "Si100": [1.76, 7.37, 2.1], "Si101": [6.42, 2.2, 0.11], "Si102": [5.39, 5.33, 6.54], "Si103": [3.13, 6.45, 8.39], "Si104": [8.71, 3.69, 10.58], "Si105": [10.74, 4.39, 8.41], "Si106": [5.17, 11.13, 0.79], "Si107": [2.08, 3.81, 9.68], "Ti108": [10.49, 3.98, 5.67]}}, "gap_in_hse06_ev": 5.13, "gap_in_r2scan_ev": 4.03, "levels": [{"charges": "+1/0", "above_valence_edge_in_hse06_ev": 0.69, "below_conduction_edge_in_hse06_ev": 4.44, "above_valence_edge_in_r2scan_ev": -0.09, "notes_on_hse06": ["Here a carrier lies mainly on the film's atoms beyond the defect's first neighbours at charge +1, in a trap that the film has anyway or that the defect made."]}, {"charges": "0/−1", "above_valence_edge_in_hse06_ev": 4.51, "below_conduction_edge_in_hse06_ev": 0.62, "above_valence_edge_in_r2scan_ev": 3.9}, {"charges": "−1/−2", "above_valence_edge_in_hse06_ev": 5.38, "below_conduction_edge_in_hse06_ev": -0.25, "above_valence_edge_in_r2scan_ev": 4.16, "notes_on_hse06": ["Here it lies above the conduction edge, so charge −2 is at best metastable."]}], "vertical_levels": [{"from_charge": "0", "to_charge": "−1", "above_valence_edge_in_hse06_ev": 5.95, "below_conduction_edge_in_hse06_ev": -0.82, "notes_on_hse06": ["Here it lies within the conduction band."]}, {"from_charge": "−1", "to_charge": "0", "above_valence_edge_in_hse06_ev": 3.01, "below_conduction_edge_in_hse06_ev": 2.12}, {"from_charge": "−2", "to_charge": "−1", "above_valence_edge_in_hse06_ev": 2.01, "below_conduction_edge_in_hse06_ev": 3.12}], "u_by_charge_in_hse06_ev": {"−1": 0.87}, "states_in_hse06": [{"charge": "+1", "unpaired_electrons": 1, "carriers": "some trapped elsewhere in the film", "lowest_of_the_charges_tried_at_fermi_levels": "below 0.69 eV", "formation_energy_in_r2scan_ev": -1.18, "correction_included_in_hse06_ev": 0.34, "bonds_of_the_added_Ti": "O at 1.67, O at 1.89, O at 1.94, O at 1.98, O at 2.12 Å", "shortest_new_or_shortened_unbridged_contacts_between_the_films_cations": ["Na3–Na18 at 3.39 Å", "Na4–Na6 at 3.62 Å"], "atoms_with_most_spin": [{"atom": "O34", "spin": 0.57, "from_the_added_atom_angstrom": 6.7, "bonds": "Si at 1.70, Na at 2.18, Na at 2.29, Na at 2.49 Å"}, {"atom": "O35", "spin": 0.42, "from_the_added_atom_angstrom": 7.7, "bonds": "Si at 1.64, Na at 2.21, Na at 2.25, Na at 2.42 Å"}], "other_minima": [{"uncorrected_energy_over_this_in_hse06_ev": 0.29, "unpaired_electrons": 1}], "unpaired_electrons_tried_in_either_method": [1], "starts": {"HSE06": 3, "r²SCAN": 17}, "largest_force_ev_per_angstrom": 0.02, "relaxed_positions_of_atoms_that_moved_over_0.15_angstrom": {"Na3": [6.5, 6.94, 2.07], "Na4": [0.06, 1.89, 11.04], "Na6": [1.84, 10.66, 0.13], "Na7": [9.35, 1.79, 1.77], "Na8": [0.31, 10.44, 3.23], "Na10": [4.27, 6.23, 3.62], "Na11": [0.0, 8.06, 10.51], "Na14": [9.04, 8.42, 5.29], "Na21": [8.92, 0.6, 9.44], "Na22": [7.57, 2.96, 7.58], "O26": [4.95, 2.57, 3.61], "O31": [9.9, 2.92, 3.82], "O32": [2.75, 6.25, 1.72], "O33": [7.34, 3.16, 4.15], "O34": [9.83, -0.03, 11.32], "O35": [10.91, 9.97, 11.29], "O36": [0.48, 5.25, 4.76], "O37": [0.56, 8.77, 8.26], "O38": [10.07, 8.89, 1.95], "O39": [7.84, 4.97, 10.81], "O40": [6.36, 0.58, 0.03], "O43": [10.2, 6.9, 3.65], "O44": [4.27, 6.14, 7.24], "O45": [0.09, 7.67, 5.96], "O47": [5.76, 1.37, 5.93], "O48": [9.05, 2.41, 6.09], "O51": [5.41, 10.53, 4.82], "O56": [9.54, 11.21, 2.33], "O57": [1.46, 7.5, 3.72], "O58": [6.5, 4.83, 7.63], "O59": [5.42, 8.5, 3.24], "O60": [9.29, 5.21, 5.74], "O61": [10.01, 10.53, 4.84], "O62": [2.09, 8.86, 1.52], "O66": [7.73, 9.77, 3.76], "O68": [3.41, 7.67, 9.32], "O75": [4.6, 3.81, 5.99], "O76": [8.38, 0.68, 4.18], "O77": [5.91, 11.0, 2.32], "O80": [9.28, 7.16, 10.14], "O81": [11.28, 3.65, 7.07], "Si87": [4.69, 2.4, 5.2], "Si90": [8.62, 2.23, 4.56], "Si91": [6.13, 9.89, 3.48], "Si92": [8.89, 10.94, 3.8], "Si93": [5.26, 11.42, 6.16], "Si95": [6.26, 3.32, 2.92], "Si96": [10.14, 7.32, 2.06], "Si98": [0.24, 6.82, 4.56], "Si99": [9.63, 10.3, 0.91], "Ti108": [10.35, 3.96, 5.45]}}, {"charge": "0", "unpaired_electrons": 0, "lowest_of_the_charges_tried_at_fermi_levels": "above 0.69 eV and below 4.51 eV", "formation_energy_in_r2scan_ev": -1.26, "bonds_of_the_added_Ti": "O at 1.69, O at 1.89, O at 1.96, O at 2.02, O at 2.04 Å", "shortest_new_or_shortened_unbridged_contacts_between_the_films_cations": ["Na4–Na6 at 3.51 Å"], "other_minima": [{"uncorrected_energy_over_this_in_hse06_ev": 0.37, "unpaired_electrons": 0}], "unpaired_electrons_tried_in_either_method": [0], "starts": {"HSE06": 2, "r²SCAN": 18}, "largest_force_ev_per_angstrom": 0.022, "relaxed_positions_of_atoms_that_moved_over_0.15_angstrom": {"Na1": [5.69, 5.14, 9.87], "Na2": [7.22, 5.14, 4.88], "Na3": [6.78, 6.92, 2.31], "Na5": [3.61, 1.42, 10.69], "Na6": [1.71, 10.81, 0.08], "Na7": [9.38, 2.48, 2.02], "Na8": [0.06, 10.07, 3.47], "Na9": [8.08, 6.45, 7.94], "Na10": [4.27, 6.3, 3.53], "Na11": [0.16, 8.24, 11.03], "Na12": [2.54, 9.86, 8.29], "Na13": [9.81, 9.39, 9.47], "Na14": [9.13, 8.04, 5.29], "Na15": [10.14, 13.19, 6.73], "Na16": [3.81, 4.31, 0.87], "Na17": [3.09, 10.22, 2.81], "Na18": [4.19, 8.0, 0.33], "Na20": [10.89, -1.28, 7.03], "Na21": [8.96, 0.6, 9.6], "Na22": [7.1, 2.9, 7.82], "Na23": [0.68, 4.59, 1.09], "O25": [8.58, 10.63, 7.99], "O26": [4.99, 2.5, 3.52], "O27": [6.05, 4.84, 2.79], "O28": [5.18, 3.09, 10.9], "O29": [2.33, 0.1, 9.41], "O31": [9.95, 2.55, 4.5], "O32": [2.95, 6.18, 1.66], "O33": [7.44, 2.98, 4.13], "O34": [9.61, 0.63, 11.88], "O35": [10.8, 10.05, 11.48], "O36": [0.85, 5.49, 4.9], "O37": [0.23, 9.04, 8.34], "O38": [10.73, 7.21, 3.76], "O39": [7.92, 5.21, 10.85], "O40": [6.32, 0.74, -0.03], "O41": [6.99, 2.63, 1.62], "O42": [3.48, 11.14, 6.48], "O43": [10.3, 4.73, 2.94], "O44": [3.61, 5.53, 7.28], "O45": [0.78, 7.86, 6.09], "O46": [10.08, 3.66, 0.13], "O47": [5.61, 1.12, 5.76], "O48": [8.31, 1.85, 6.43], "O49": [7.71, 2.66, 10.29], "O50": [9.07, 6.73, 1.62], "O51": [5.11, 10.31, 4.65], "O52": [0.37, 6.79, 1.6], "O53": [2.99, 4.91, 9.67], "O54": [7.59, 8.39, 6.78], "O55": [10.77, 6.15, 7.83], "O56": [9.45, 10.49, 2.38], "O57": [1.94, 7.6, 3.66], "O58": [6.24, 4.94, 7.66], "O59": [5.24, 8.46, 2.83], "O60": [9.27, 5.41, 5.45], "O61": [9.77, 10.21, 4.91], "O62": [2.11, 8.72, 1.23], "O63": [3.69, 11.47, 0.85], "O64": [5.61, 9.81, 0.0], "O65": [5.99, 10.52, 7.11], "O66": [7.48, 9.57, 3.78], "O67": [1.75, 11.04, 4.43], "O68": [4.37, 7.08, 9.46], "O69": [6.87, 9.04, 9.15], "O71": [5.35, 6.15, 5.44], "O72": [9.28, 4.18, 8.83], "O73": [8.27, 10.09, -0.01], "O74": [0.51, 4.5, 9.33], "O75": [4.71, 3.63, 5.93], "O76": [8.39, 0.5, 4.07], "O78": [7.17, 7.69, 0.13], "O79": [1.92, 7.1, 8.42], "O80": [9.5, 7.27, 10.25], "O81": [11.04, 3.74, 6.77], "O82": [1.88, 3.06, 11.13], "O83": [3.11, 1.73, 5.27], "O84": [1.43, 0.58, 6.9], "Si85": [7.36, 9.68, 7.7], "Si86": [8.57, 6.8, 0.02], "Si87": [4.64, 2.26, 5.09], "Si89": [2.54, 0.24, 5.74], "Si90": [8.47, 1.92, 4.88], "Si91": [5.94, 9.8, 3.3], "Si92": [8.72, 10.66, 3.83], "Si93": [5.05, 11.21, 6.01], "Si96": [10.39, 6.24, 2.44], "Si97": [0.55, 7.63, 7.72], "Si98": [0.78, 7.08, 4.68], "Si99": [9.56, 10.83, 0.78], "Si100": [1.93, 7.34, 1.99], "Si101": [6.54, 2.36, 0.07], "Si102": [5.06, 5.13, 6.61], "Si103": [3.27, 6.24, 8.73], "Si104": [8.83, 3.9, 10.41], "Si105": [10.74, 4.54, 8.13], "Si107": [1.89, 3.72, 9.68], "Ti108": [10.44, 4.32, 4.93]}}, {"charge": "−1", "unpaired_electrons": 1, "carriers": "on or beside the defect", "lowest_of_the_charges_tried_at_fermi_levels": "above 4.51 eV", "formation_energy_in_r2scan_ev": 2.64, "correction_included_in_hse06_ev": 0.21, "bonds_of_the_added_Ti": "O at 1.77, O at 2.04, O at 2.08, O at 2.12, O at 2.13 Å", "shortest_new_or_shortened_unbridged_contacts_between_the_films_cations": ["Na4–Na6 at 3.52 Å"], "atoms_with_most_spin": [{"atom": "Ti108", "spin": 0.92}], "unpaired_electrons_tried_in_either_method": [1], "starts": {"HSE06": 1, "r²SCAN": 15}, "largest_force_ev_per_angstrom": 0.043, "relaxed_positions_of_atoms_that_moved_over_0.15_angstrom": {"Na1": [5.76, 5.16, 9.86], "Na2": [7.25, 5.13, 4.84], "Na3": [6.83, 6.94, 2.35], "Na5": [3.64, 1.44, 10.69], "Na6": [1.73, 10.8, 0.06], "Na7": [9.45, 2.51, 2.07], "Na8": [0.07, 10.0, 3.53], "Na9": [8.18, 6.33, 7.67], "Na10": [4.28, 6.3, 3.54], "Na11": [0.17, 8.22, 11.03], "Na12": [2.53, 9.88, 8.28], "Na13": [9.83, 9.37, 9.46], "Na14": [9.15, 7.96, 5.31], "Na15": [10.23, 13.25, 6.65], "Na16": [3.84, 4.32, 0.89], "Na17": [3.09, 10.18, 2.8], "Na18": [4.22, 7.98, 0.34], "Na19": [5.58, 8.21, 5.91], "Na20": [10.88, -1.26, 7.02], "Na21": [9.03, 0.63, 9.56], "Na22": [7.25, 2.95, 7.81], "Na23": [0.68, 4.57, 1.17], "Na24": [2.05, 3.95, 6.32], "O25": [8.6, 10.62, 8.02], "O26": [5.01, 2.5, 3.51], "O27": [6.09, 4.83, 2.79], "O28": [5.21, 3.1, 10.91], "O29": [2.35, 0.12, 9.41], "O31": [10.0, 2.46, 4.45], "O32": [2.97, 6.17, 1.67], "O33": [7.46, 2.95, 4.15], "O34": [9.63, 0.63, 11.86], "O35": [10.81, 10.05, 11.46], "O36": [0.93, 5.48, 4.85], "O37": [0.26, 9.06, 8.31], "O38": [10.77, 7.21, 3.75], "O39": [7.96, 5.21, 10.9], "O40": [6.32, 0.75, -0.01], "O41": [7.03, 2.62, 1.62], "O42": [3.51, 11.14, 6.47], "O43": [10.23, 4.74, 2.87], "O44": [3.63, 5.54, 7.29], "O45": [0.83, 7.84, 6.09], "O46": [10.12, 3.63, 0.13], "O47": [5.63, 1.13, 5.74], "O48": [8.36, 1.8, 6.42], "O49": [7.74, 2.67, 10.29], "O50": [9.1, 6.82, 1.62], "O51": [5.17, 10.28, 4.68], "O52": [0.39, 6.79, 1.6], "O53": [3.01, 4.93, 9.68], "O54": [7.57, 8.41, 6.79], "O55": [10.84, 6.17, 7.9], "O56": [9.5, 10.51, 2.39], "O57": [1.96, 7.65, 3.64], "O58": [6.25, 4.9, 7.65], "O59": [5.22, 8.46, 2.82], "O60": [9.2, 5.57, 5.58], "O61": [9.76, 10.15, 4.92], "O62": [2.14, 8.71, 1.19], "O63": [3.69, 11.48, 0.85], "O64": [5.62, 9.82, 0.02], "O65": [6.01, 10.56, 7.14], "O66": [7.5, 9.52, 3.69], "O67": [1.77, 11.01, 4.44], "O68": [4.43, 7.07, 9.47], "O69": [6.85, 9.08, 9.17], "O71": [5.37, 6.14, 5.43], "O72": [9.31, 4.21, 8.86], "O73": [8.28, 10.08, 0.02], "O74": [0.52, 4.52, 9.42], "O75": [4.7, 3.63, 5.91], "O76": [8.35, 0.43, 4.09], "O78": [7.16, 7.69, 0.12], "O79": [2.0, 7.16, 8.42], "O80": [9.51, 7.29, 10.25], "O81": [11.1, 3.74, 6.85], "O82": [1.92, 3.07, 11.16], "O83": [3.13, 1.71, 5.23], "O84": [1.47, 0.59, 6.9], "Si85": [7.37, 9.69, 7.71], "Si86": [8.58, 6.82, 0.03], "Si87": [4.65, 2.26, 5.08], "Si89": [2.56, 0.23, 5.73], "Si90": [8.54, 1.88, 4.86], "Si91": [5.95, 9.79, 3.3], "Si92": [8.73, 10.63, 3.82], "Si93": [5.08, 11.21, 6.01], "Si96": [10.4, 6.25, 2.44], "Si97": [0.6, 7.64, 7.72], "Si98": [0.82, 7.05, 4.67], "Si99": [9.58, 10.84, 0.78], "Si100": [1.94, 7.34, 1.98], "Si101": [6.57, 2.37, 0.07], "Si102": [5.07, 5.11, 6.6], "Si103": [3.31, 6.25, 8.74], "Si104": [8.87, 3.9, 10.43], "Si105": [10.78, 4.55, 8.17], "Si107": [1.91, 3.74, 9.71], "Ti108": [10.37, 4.39, 4.97]}}, {"charge": "−2", "unpaired_electrons": 0, "carriers": "on or beside the defect", "formation_energy_in_r2scan_ev": 6.8, "correction_included_in_hse06_ev": 0.94, "bonds_of_the_added_Ti": "O at 1.71, O at 1.92, O at 1.96, O at 2.07, Si at 2.60 Å", "shortest_new_or_shortened_unbridged_contacts_between_the_films_cations": ["Na2–Na3 at 3.21 Å"], "other_minima": [{"uncorrected_energy_over_this_in_hse06_ev": -0.41, "unpaired_electrons": 0, "carriers": "some trapped elsewhere in the film"}], "unpaired_electrons_tried_in_either_method": [0, 2], "starts": {"HSE06": 2, "r²SCAN": 32}, "largest_force_ev_per_angstrom": 0.037, "relaxed_positions_of_atoms_that_moved_over_0.15_angstrom": {"Na1": [5.63, 4.51, 9.49], "Na2": [7.49, 5.54, 4.05], "Na7": [9.26, 2.17, 1.79], "Na8": [0.17, 9.65, 3.32], "Na10": [4.18, 5.95, 3.7], "Na11": [-0.3, 8.03, 10.62], "Na12": [2.92, 9.71, 8.77], "Na14": [9.17, 8.18, 5.34], "Na16": [3.95, 4.44, 1.01], "Na17": [3.2, 10.12, 2.97], "Na18": [4.09, 7.93, 0.55], "Na19": [5.61, 8.23, 5.62], "Na21": [8.84, 0.68, 9.42], "Na22": [8.13, 3.54, 6.99], "Na23": [0.56, 4.74, 1.15], "Na24": [2.17, 3.97, 6.4], "O25": [8.79, 10.6, 8.0], "O31": [10.23, 2.8, 4.31], "O32": [2.66, 6.18, 1.73], "O34": [9.58, 0.39, 11.56], "O35": [10.74, 9.82, 11.24], "O36": [2.48, 5.78, 5.15], "O37": [0.63, 8.86, 8.41], "O38": [9.74, 7.73, 3.26], "O39": [7.68, 5.01, 10.59], "O43": [10.2, 5.08, 3.0], "O44": [4.35, 6.04, 7.55], "O45": [0.64, 7.72, 6.07], "O46": [9.95, 3.62, 0.15], "O47": [5.71, 1.45, 6.23], "O48": [8.59, 1.67, 6.11], "O51": [5.44, 10.81, 4.83], "O53": [3.19, 4.92, 9.58], "O55": [10.72, 6.17, 8.06], "O56": [9.8, 10.54, 2.28], "O57": [1.37, 7.62, 3.65], "O58": [6.59, 4.84, 7.56], "O59": [5.42, 8.77, 3.2], "O60": [9.11, 5.47, 5.6], "O61": [10.02, 10.48, 4.88], "O62": [2.1, 8.8, 1.46], "O68": [3.65, 7.62, 9.61], "O71": [5.77, 6.12, 5.31], "O72": [9.4, 3.99, 8.82], "O74": [0.59, 4.48, 9.38], "O75": [4.63, 3.84, 6.03], "O79": [1.88, 6.5, 8.0], "O80": [9.0, 7.21, 9.92], "O81": [11.14, 3.95, 6.72], "O82": [1.94, 3.19, 11.21], "Si90": [8.83, 2.06, 4.61], "Si92": [9.06, 10.87, 3.69], "Si96": [10.09, 6.53, 2.31], "Si97": [0.62, 7.45, 7.69], "Si98": [1.11, 6.53, 4.9], "Si103": [3.31, 6.37, 8.73], "Si104": [8.74, 3.78, 10.34], "Si105": [10.83, 4.54, 8.16], "Ti108": [10.41, 4.62, 4.89]}}], "notes_on_the_results": {"warnings": ["HSE06 often shares a hole between two O in silica, as at five of our six sites of Al there, where spin resonance finds it on one."]}}